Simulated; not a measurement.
{"formula": "V2W7", "space_group": "P-3m1", "property": "optical response and colour of a metal", "method": {"name": "r²SCAN", "program": "dft", "known_error": "In our tests on 21 metals, its reflectance near 633 nm missed the measured one by 4 percentage points in the median, but by 19 to 28 in copper, TiN and AuAl₂, and in an earlier test by 38 in VN."}, "notes": ["The spectrum is that of independent particles, without local fields or spin–orbit coupling. The free electrons' damping isn't calculated, but taken as 0.1 eV. The transitions between bands are smeared by 0.1 eV, and their lifetimes, which would smooth peaks and dips, are left out.", "A reflectance is a flat surface's at normal incidence, and the colour is that of its mirror reflection in daylight. They and ε are means over polarisations. The film is free-standing and has that mean ε, and the sunlight is AM1.5G. The sphere is far smaller than the wavelength, and a value for a range is a mean over photon energy.", "The lowest plasmon is taken as the first energy at which ε₁ rises through zero with an ε₂ under 2, or under 5 if that zero is sharp. The strongest peak of energy loss can lie far higher. Over 8 eV ε₁ often grazes zero, so the plasmon can be many eV wide, and another zero could have counted. Its energy hasn't been tested against measurement."], "structure": {"cell": {"a": 4.425, "c": 8.123}, "sites": [["V", "2d", "1/3", "2/3", 0.2214], ["W", "1a", 0, 0, 0], ["W", "2c", 0, 0, 0.332], ["W", "2d", "1/3", "2/3", 0.5565], ["W", "2d", "1/3", "2/3", 0.8887]], "relaxed_in": "r²SCAN", "starting_structure": "a guess, made by putting other elements into another crystal's structure, and relaxing or resizing it with learned potentials"}, "values": {"unscreened_plasma_energy_of_free_electrons_eV": 6.39, "least_unscreened_plasma_energy_over_polarisations_eV": 6.18, "polarisation_of_plasmon_and_onset": "none, as they are those of the mean ε", "lowest_plasmon_eV": 10.75, "interband_onset_eV": null, "reflectance_percent": {"450 nm": 52, "550 nm": 54, "633 nm": 57, "650 nm": 58}, "permittivity_at_633_nm": {"ε1": -0.92, "ε2": 24}, "interband_ε2": {"0.5 eV": 30, "0.75 eV": 32, "1 eV": 38, "1.25 eV": 35, "1.5 eV": 32, "2 eV": 23, "3 eV": 20, "5 eV": 25}, "plasmonic_quality_−ε1/ε2_at_633_nm": 0.04, "colour_CIELAB": {"L*": 79, "a*": 1, "b*": 2, "C*": 3}, "sunlight_absorbed_by_an_opaque_piece_percent": 37, "daylight_through_a_10_nm_film_percent": 19, "width_of_hyperbolic_range_eV": 0.0, "absorption_of_a_small_sphere_in_water_um2_per_um3": {"400 to 700 nm": 11, "700 to 1350 nm": 4.2}, "mean_interband_ε2_from_800_to_2500_nm": 34}, "ground_state": {"method": "r²SCAN", "program": "dft", "energy_above_hull_meV_per_atom": 0, "magnetic_order": "none"}, "notes_on_the_results": {"notes": ["The free electrons' plasma energy is 6.39 eV (6.5 across c and 6.2 along c). The mean ε₁ first rises through zero at 2.04 eV, but with an ε₂ of 23 that is too damped to count as a plasmon. The lowest zero that is sharp, or has little loss, is the plasmon at 10.75 eV.", "Up to 8 eV, the mean ε₂ of the transitions between bands has local peaks of 38 at 1.0 eV and 25 at 5.0 eV. It is already over 1 at 0.3 eV, the lowest energy that is looked at, so no onset is given. A clear window, in which it stays under 1 just above the plasmon, is looked for only where the plasmon lies under 5 eV.", "The absorption of a small sphere of it in water has no strong, clear peak between 0.5 and 5 eV. The sphere's plasmon needs ε₁ near −3.5 and a small ε₂.", "From 4.88 eV to 4.94 eV, ε₁ is negative for one polarisation and positive for another. But to count as hyperbolic it has to be larger in size than ε₂ in both, and no such range is 0.05 eV wide. Within that stretch it comes nearest at 4.91 eV, where ε is 0.53 + 24i across c and −0.81 + 25i along c."]}, "run_times": {"this_property": ["r²SCAN single point with independent-particle optics (9 atoms, 576 k-points, 88 empty bands): 23 min on 4 vCPUs (AMD EPYC)."]}}